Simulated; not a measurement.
{"formula": "Rb3Dy2ErO6", "space_group": "C2/m", "property": "relaxed structure and formation energy", "method": {"name": "r²SCAN", "program": "our DFT code", "known_error": "On compounds of trivalent lanthanides with 4f in the core in our tests, it missed measured volumes by 1.5% and five formation enthalpies by 0.1 eV per atom on average. Its competing phases and elements may have used any of our builds. Put on one zero, their energies agreed within 0.13 meV per atom in nine of ten, but about one magnetic run in fifty ended in another state."}, "notes": ["A learned potential took the relaxation's first steps, and DFT finished it. No distortion of lower symmetry was looked for, except any that an order of spins or orbitals brings, so the crystal may be unstable against one.", "The hull is built from a list of measured and predicted phases of these elements, in the same method. Most of those were relaxed by a learned potential and then loosely by DFT, which in a few left the potential's cell as it was.", "A label such as Rb1 counts that element's sites, in the structure's order.", "The formation energy is relative to bcc Rb, hcp Dy (taken without spin, though weak 5d moments would lower that metal by about 20 meV per atom in r²SCAN with 4f frozen), hcp Er (taken without spin, though weak 5d moments would lower that metal by about 20 meV per atom in r²SCAN with 4f frozen) and O₂ molecules.", "Our list of phases has no other structure of this formula, so none was compared.", "Dy and Er are calculated as trivalent, with their 4f electrons held in the core, so those moments and levels are left out. Their PAW files are pslibrary's, regenerated with an added f projector that was set by agreement with VASP.", "Holding 4f in the core leaves false steps in formation energy from one lanthanide to the next. In our tests against measurement, and relative to La₂O₃, the sesquioxides in plain r²SCAN are bound too weakly by 0.4 eV for each Pr, 0.25 for Nd and 0.1 for Sm, and too strongly by up to 0.1 for Tb to Er and 0.2 for Tm. Gd's and Lu's, with 4f in the valence, are 0.15 and 0.2 too weak on that scale. The steps are smaller in alloys. The energy above the hull mostly cancels these steps. A frozen 4f shell overstates the lanthanides' contraction. In our r²SCAN tests against measured cells, insulators' volumes were typically 2% too large with Pr or Nd and 1 to 2% too small with Dy to Tm, against 0.5% too large with Y, La or Lu.", "The gap in r²SCAN is usually too narrow, but the 4f levels that are left out, above all Pr's and Tb's, can really lie inside a wide gap, and make the real one narrower still."], "structure": {"cell": {"a": 5.999, "b": 10.391, "c": 6.804, "beta": 107.09}, "sites": [["Rb", "2a", 0, 0, 0], ["Rb", "4g", 0, 0.3335, 0], ["Dy", "4h", 0, 0.1667, 0.5], ["Er", "2d", 0, 0.5, 0.5], ["O", "4i", 0.2279, 0, 0.6752], ["O", "8j", 0.2236, 0.3348, 0.6752]], "relaxed_in": "r²SCAN", "before_relaxation": {"source": "a calculated one from the Alexandria database", "space_group": "C2/m", "cell": {"a": 6.061, "b": 10.498, "c": 6.862, "beta": 107.13}, "sites": [["Rb", "2a", 0, 0, 0], ["Rb", "4g", 0, 0.3335, 0], ["Dy", "4h", 0, 0.1667, 0.5], ["Er", "2d", 0, 0.5, 0.5], ["O", "4i", 0.2275, 0, 0.6748], ["O", "8j", 0.2237, 0.3346, 0.6748]]}}, "values": {"formation_energy_eV_per_atom": -2.988, "energy_above_hull_meV_per_atom": 2, "band_gap_eV": 4.1, "gap_is_direct": false, "least_direct_gap_eV": 4.19, "density_g_per_cm3": 6.92, "volume_Å3_per_atom": 16.89, "magnetic_order_without_4f_moments": "none", "dimensions_of_bonding": 3, "is_polar": false, "nearest_neighbours_Å": {"Er–O": 2.29, "Dy–O": 2.31, "Rb–O": 2.9}, "neighbours": {"Rb1": "6 O (4 at 2.90 and 2 at 2.92 Å)", "Rb2": "6 O (4 at 2.90 and 2 at 2.92 Å)", "Dy": "6 O at 2.31 Å [DyO₆ octahedron, angles 82 to 98°]", "Er": "6 O at 2.29 Å [ErO₆ octahedron, angles 83 to 97°]", "O1": "1 Er at 2.29 Å, 2 Dy at 2.31 Å and 3 Rb (2 at 2.90 and 1 at 2.92 Å)", "O2": "1 Er at 2.29 Å, 2 Dy at 2.31 Å and 3 Rb (2 at 2.90 and 1 at 2.92 Å)"}, "shortest_distances_of_other_pairs_Å": {"Rb–Rb": 3.46, "Dy–Dy": 3.46, "Dy–Er": 3.46, "Rb–Er": 3.82, "Rb–Dy": 3.82}, "lowest_mixture_of_other_formulas": [{"formula": "RbDyO2", "space_group": "P6_3/mmc", "share_of_atoms": 0.667, "formation_energy_eV_per_atom": -2.978, "structure_is_by_analogy": true}, {"formula": "RbErO2", "space_group": "R-3m", "share_of_atoms": 0.333, "formation_energy_eV_per_atom": -3.013, "structure_is_from": "the Materials Project"}], "energy_above_that_mixture_meV_per_atom": 2}, "notes_on_the_results": {"notes": ["Through its 6 O, Dy shares edges with 3 Dy and 3 Er. Through its 6 O, Er shares edges with 6 Dy. That count leaves out Rb.", "The RbDyO₂ in the mixture lies 2 meV per atom below a measured form, which is in space group R-3m (COD 1528048).", "No moments survive from a start with parallel spins.", "The band gap is indirect, from Γ to the zone-boundary point k = (0, 1, 0). The least direct gap lies at a point near k = (0.5, 0.41, −0.5). Here k is in the reciprocal axes of the conventional cell."]}, "run_times": {"relaxation_and_ground_state": ["The learned potential PET-OMat, first guess at the structure, which DFT may not use (12 atoms): 10 s on 4 vCPUs (AMD EPYC).", "Our DFT code, r²SCAN single point, 2 runs (12 atoms): 17 s (48 k-points, spin-polarised) and 28 s (200 k-points) on 4 vCPUs (Intel Xeon).", "Our DFT code, r²SCAN relaxation (12 atoms, 48 k-points, 6 steps): 18 s on 4 vCPUs (Intel Xeon).", "Our DFT code, r²SCAN single point with band energies, 2 runs (12 atoms, 48 k-points): 4 s (bands at 118 k-points) and 9 s (bands at 106 k-points) on 16 vCPUs.", "Our DFT code, r²SCAN single point with band energies (12 atoms, 48 k-points, bands at 44 k-points): 16 s on 4 vCPUs (Intel Xeon).", "Together these used 9.4 vCPU-minutes."]}}